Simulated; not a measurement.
{"formula": "FrCu2ICl2", "space_group": "P2_1/m", "property": "spin–orbit splittings at the band edges", "method": {"name": "r²SCAN with spin–orbit coupling", "program": "dft", "known_error": "In our tests on 11 semiconductors with no atom heavier than tellurium, r²SCAN's split-off energies were typically 5% under the measured ones (in Carrier and Wei, arXiv:cond-mat/0403409), while its gaps are usually too narrow, and its spin splittings have had only one test against measurement (Sakano et al., arXiv:1205.3005)."}, "notes": ["The bands, and so the gap, were made self-consistent with spin–orbit coupling, with no atom moved.", "The crystal has an inversion, which with time reversal keeps every level twofold, so no band's spins are split.", "The remaining notes are on the crystal's structure and ground state.", "Nearly all the compounds of Fr from which the hull is built are copies of like elements' compounds, so a missing competing phase is likelier than usual.", "r²SCAN+rVV10 puts Cu's and Ag's filled d levels too high, so such a compound's gap is typically 1 to 2 eV too narrow, and can close."], "values": {"r²SCAN_gap_without_the_coupling_eV": 2.39, "r²SCAN_gap_with_the_coupling_eV": 2.36, "valence_top_at": "Γ", "conduction_bottom_at": "Γ", "valence_spin_splitting_meV": 0, "valence_spin_splitting_coefficient_α_eV_Å": 0, "conduction_spin_splitting_meV": 0, "conduction_spin_splitting_coefficient_α_eV_Å": 0}, "structure": {"cell": {"a": 7.531, "b": 5.743, "c": 8.33, "beta": 109.98}, "sites": [["Fr", "2e", 0.1593, 0.25, 0.3517], ["Cu", "4f", 0.3839, 0.5205, 0.8504], ["I", "2e", 0.6842, 0.25, 0.9013], ["Cl", "2e", 0.1325, 0.25, 0.7667], ["Cl", "2e", 0.6505, 0.25, 0.389]], "relaxed_in": "r²SCAN+rVV10", "starting_structure": "a guess, made by putting other elements into another crystal's structure, with its cell estimated from like compounds, by learned potentials and a fit to DFT's volumes"}, "ground_state": {"method": "r²SCAN+rVV10", "program": "dft", "energy_above_hull_meV_per_atom": 0, "magnetic_order": "none"}, "notes_on_the_results": {"notes": ["Without the coupling, neither edge is a threefold level that lies clear of the other bands, so no split-off energy is given."]}, "run_times": {"this_property": ["r²SCAN single point, 2 runs (12 atoms): 34 s (36 k-points) and 76 s (120 k-points) on 4 vCPUs (Intel Xeon).", "r²SCAN single point with band energies (12 atoms, 36 k-points, bands at 75 k-points): 7 s on 16 vCPUs (AMD EPYC).", "r²SCAN single point with band energies (12 atoms, 36 k-points, bands at 5 k-points): 37 s on 4 vCPUs (Intel Xeon).", "r²SCAN+SOC single point with band energies (12 atoms, 36 k-points, with a search for the band edges over many further k-points): 7.2 min on 16 vCPUs (Intel Xeon).", "Together these used 2.1 vCPU-hours."]}}